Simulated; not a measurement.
{"formula": "Ti4Ge3Si", "space_group": "P2_1/m", "property": "a calculation that gave no result", "of": {"calculation": "a search for hops in a learned potential", "settings": {"ion": "Ti", "by": "vacancy"}}, "method": {"name": "a search for hops in a learned potential, for the crystal as relaxed in r²SCAN", "program": "UPET 0.3.1, and the DFT code"}, "structure": {"cell": {"a": 5.078, "b": 3.701, "c": 13.306, "beta": 90.22}, "sites": [["Ti", "2e", 0.1244, 0.25, 0.3367], ["Ti", "2e", 0.1334, 0.25, 0.8349], ["Ti", "2e", 0.3629, 0.25, 0.5926], ["Ti", "2e", 0.3672, 0.25, 0.0892], ["Ge", "2e", 0.6518, 0.25, 0.7735], ["Ge", "2e", 0.8376, 0.25, 0.5248], ["Ge", "2e", 0.8414, 0.25, 0.0261], ["Si", "2e", 0.6491, 0.25, 0.2731]], "relaxed_in": "r²SCAN", "starting_structure": "an ordered model of a disordered alloy, made by putting other elements into a structure from the Materials Project or the Crystallography Open Database and relaxing it with the learned potential PET-OMat"}, "ground_state": {"method": "r²SCAN", "program": "dft", "energy_above_hull_meV_per_atom": 32, "magnetic_order": "none"}, "notes_on_the_results": {"notes": ["No barrier is given for Ti by vacancies, since the lowest path that was found between Ti's own sites needs a hop of 3.21 Å, while Ge's lie 2.55 Å from them, so that a cycle of jumps through those, which isn't tried, may be lower. So DFT had no sound path to calculate. The search ran in the learned potential PET-MAD, in a supercell of 64 atoms that repeats every 9.0 Å, with the crystal's lattice held. The vacancy and its saddles were then relaxed again in a cell of 256 atoms (16.7 Å), whose energies are given. The vacancy is lowest at Ti4. It is 0.31 eV higher at Ti3, 0.37 eV higher at Ti2 and 0.45 eV higher at Ti1. Energies are counted from the vacancy's lowest form. The vacancy's lowest hops are one from Ti2 to Ti1, of 3.21 Å, with its saddle at 3.14 eV; one from Ti3 to Ti1, of 3.23 Å, at 3.14 eV; one from Ti4 to Ti4, of 3.30 Å, at 3.15 eV; one from Ti4 to Ti2, of 3.31 Å, at 3.23 eV; one from Ti4 to Ti2, of 3.29 Å, at 3.36 eV. Of 20 candidate hops, 10 were followed to a saddle. As the potential relaxes them, without DFT, the hops that it followed to a saddle cross the crystal along b at 3.14 eV, which fails a check and may be far off. That figure doesn't count as a value. Every barrier, place, length and energy here, but the perfect crystal's, comes from structures that the learned potential relaxed and DFT didn't. Within one search, any second potential only recalculates the energies, with no atom moved, and its figures aren't given here."]}, "run_times": {"this_calculation": ["The learned potential PET-MAD, relaxations and nudged elastic bands for a vacancy's hops (63 atoms, at least 10 paths, minima and saddles relaxed again with 255 atoms): 6.4 min on 16 vCPUs (AMD EPYC)."]}}